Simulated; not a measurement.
{"series": "Exchange of hydroxide, oxide or water for Cl⁻, and a proton, to give V(V) with n × chloride, at a net charge of 0", "what_changes": "the number of ligands, n", "about": "These values are gathered from the members' own records, and the series may have further members that aren't given here. A pair of members is compared in the methods that have both. The methods disagree on it if two put it in opposite orders, each by more than any stated margin, and it's otherwise too close to tell if one is within that margin. Signs are counted likewise. A percentage is null where the mean size is within the margin. Agreement between methods doesn't show that they're right.", "quantities": [{"quantity": "log₁₀ K of exchange, with 12 outer waters", "methods_and_checks": ["Single points in def2-TZVPD and SMD water, with any CCSD(T) in a local approximation (DLPNO) and near its basis limit, on B3LYP-D4's structures and vibrations of the lowest forms that a learned potential proposed, at 25 °C. Any CCSD(T) has ωB97M-V's outer waters. All methods share their arrangements, which scatter by about 6 kJ/mol a solute, so small differences between members may be chance. We found too few measured constants of this sort to check it. As a rough guide, this is the check of our binding constants. Against 553 binding constants that were measured, or follow from measured constants, ωB97M-V's values with 12 outer waters were 2.5 powers of ten off on average (50% of their mean size), with a mean error of +1.8.", "The local approximation can err more for a metal's oxo ions than for other species. On seven such reactions it was within 0.04 eV of canonical CCSD(T) for four, and off by 1.0, 2.2 and 2.3 powers of ten for the rest, the last being for HMnO₄'s pKa with no outer waters, which it puts at −2.0 against the canonical −4.3 (about 50% off)."], "members": [{"member": "n = 1", "note": "[VO(OH)₃] + Cl⁻ + H₂O + H⁺ ⇌ [VO₂Cl(H₂O)₃]. Its record lists a doubt.", "ωB97M-V": -2.6, "PBE0-D3(BJ)": -7.5}, {"member": "n = 2", "note": "[VO₂Cl(H₂O)₃] + Cl⁻ + H⁺ ⇌ [VOCl₂(OH)(H₂O)₂] + H₂O. Its record lists a doubt.", "ωB97M-V": -2.8, "PBE0-D3(BJ)": -3.3, "r²SCAN-D4": -3.3, "CCSD(T)": -5.2}]}, {"quantity": "log₁₀ K of exchange, with no outer waters", "methods_and_checks": ["Single points in def2-TZVPD and SMD water, with any CCSD(T) in a local approximation (DLPNO) and near its basis limit, on B3LYP-D4's structures and vibrations of the lowest forms that a learned potential proposed, at 25 °C. Each species' form was chosen by ωB97M-V, allowing for outer waters, and so needn't be its lowest without them, or in another method. We found too few measured constants of this sort to check it. As a rough guide, this is the check of our binding constants. Against 553 binding constants that were measured, or follow from measured constants, ωB97M-V's values with no outer waters were 9.3 powers of ten off on average (185% of their mean size), with a mean error of +9.3.", "The local approximation can err more for a metal's oxo ions than for other species. On seven such reactions it was within 0.04 eV of canonical CCSD(T) for four, and off by 1.0, 2.2 and 2.3 powers of ten for the rest, the last being for HMnO₄'s pKa with no outer waters, which it puts at −2.0 against the canonical −4.3 (about 50% off)."], "members": [{"member": "n = 1", "note": "[VO(OH)₃] + Cl⁻ + H₂O + H⁺ ⇌ [VO₂Cl(H₂O)₃]. Its record lists a doubt.", "ωB97M-V": -1.9, "PBE0-D3(BJ)": -0.8, "r²SCAN-D4": -0.3, "LC-ωPBE-D3(BJ)": 0.2}, {"member": "n = 2", "note": "[VO₂Cl(H₂O)₃] + Cl⁻ + H⁺ ⇌ [VOCl₂(OH)(H₂O)₂] + H₂O. Its record lists a doubt.", "ωB97M-V": 2.2, "PBE0-D3(BJ)": 6.3, "r²SCAN-D4": 5.5, "LC-ωPBE-D3(BJ)": 5.2, "CCSD(T)": 1.4}]}, {"quantity": "the product's shortest bond from the centre to that ligand, in Å", "methods_and_checks": ["B3LYP-D4 in C-PCM water, with no outer waters. Each species' form was chosen by ωB97M-V, allowing for outer waters, and so needn't be its lowest without them, or in another method."], "members": [{"member": "n = 1", "note": "In [VO₂Cl(H₂O)₃].", "B3LYP-D4": 2.32}, {"member": "n = 2", "note": "In [VOCl₂(OH)(H₂O)₂].", "B3LYP-D4": 2.31}]}]}